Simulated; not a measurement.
{"formula": "SrPbBi2TiNb2O12", "space_group": "I4mm", "property": "orbital make-up of the electronic states", "method": {"name": "r²SCAN, with Löwdin's projections of the states", "program": "our DFT code", "known_error": "In our tests on 61 crystals, our DFT code and VASP agreed within 0.05 eV on a centre and 1 point on a share nine times in ten, but another choice of orbitals often changes a share by 10 to 60% of itself, and typically moves a centre by 0.1 eV, or by 0.3 for an early metal's d and 0.7 for a metal's p."}, "notes": ["Our DFT code projects the states on free atoms' orbitals, made orthogonal by Löwdin's method, and our own script averages over energy, so counts and shares are approximate.", "A shell's centre is the mean energy of the middle 80% of its filled states, over all its element's atoms, and its marks are the means around their 10% and 90% points. Its count includes its share of the bonds, so a formally empty shell has one too.", "What a shell has below the lowest energy that is counted, as in the 2s bands of N, O and F, is left out, so its count can be short.", "Energies are from the valence-band top, and states are counted down to −12 eV, or −17 for Pb 6s and Bi 6s. A shell may have gaps between its marks, so its centre is a mean and needn't be a level. Weight in a distant band can pull a mark far out, and the centre too.", "The shares of the highest filled and the lowest empty state are means over any states that are degenerate with them. Those within 0.3 eV can differ, since a flatter band nearby can outweigh that state.", "The rest of the states lies in shells that aren't named, such as most elements' outer s, or in no orbital, as between the atoms. Most metals' empty p shells aren't projected on, so their neighbours' counts and shares take in part of that weight.", "The empty d shell of Sr is projected on for the shares, and not for the counts.", "The d shell of Sr is wide enough to take in part of the neighbours' states, so its weight in the filled states can be too high.", "These states are calculated without spin–orbit coupling, which would split Bi 6p and Pb 6p.", "The remaining notes are on the crystal's structure and ground state.", "The gap in r²SCAN is typically 20 to 30% too narrow, by our tests."], "values": {"filled_shells": {"Pb 6s": {"electrons_per_atom": 1.9, "centre_eV": -5.41, "lower_mark_eV": -7.3, "upper_mark_eV": -0.7}, "Pb 6p": {"electrons_per_atom": 0.8, "centre_eV": -3.37, "lower_mark_eV": -4.9, "upper_mark_eV": -1.3}, "Bi 6s": {"electrons_per_atom": 1.8, "centre_eV": -9.31, "lower_mark_eV": -10.8, "upper_mark_eV": -2.4}, "Bi 6p": {"electrons_per_atom": 1.3, "centre_eV": -4.24, "lower_mark_eV": -5.8, "upper_mark_eV": -2.2}, "Ti 3d": {"electrons_per_atom": 2.0, "centre_eV": -3.37, "lower_mark_eV": -4.8, "upper_mark_eV": -1.6}, "Nb 4d": {"electrons_per_atom": 2.5, "centre_eV": -4.29, "lower_mark_eV": -5.9, "upper_mark_eV": -2.5}, "O 2p": {"electrons_per_atom": 4.9, "centre_eV": -2.76, "lower_mark_eV": -5.2, "upper_mark_eV": -0.9}}, "shares_within_0.3_eV_of_the_valence_band_top_percent": {"O 2p": 89, "Pb 6s": 8, "Pb 6p": 1, "Ti 3d": 1, "the rest": 1}, "shares_within_0.3_eV_of_the_conduction_band_bottom_percent": {"Nb 4d": 95, "O 2p": 3, "Sr 4d": 1, "the rest": 1}, "shares_of_the_highest_filled_state_percent": {"O 2p": 79, "Pb 6s": 18, "Ti 3d": 1, "the rest": 1}, "shares_of_the_lowest_empty_state_percent": {"Nb 4d": 99, "Sr 4d": 1}}, "structure": {"cell": {"a": 3.912, "c": 32.517}, "sites": [["Sr", "2a", 0, 0, -0.0001], ["Pb", "2a", 0, 0, 0.1178], ["Bi", "2a", 0, 0, 0.2715], ["Bi", "2a", 0, 0, 0.8464], ["Ti", "2a", 0, 0, 0.559], ["Nb", "2a", 0, 0, 0.433], ["Nb", "2a", 0, 0, 0.687], ["O", "2a", 0, 0, 0.3758], ["O", "2a", 0, 0, 0.4993], ["O", "2a", 0, 0, 0.6199], ["O", "2a", 0, 0, 0.7446], ["O", "4b", 0, 0.5, 0.0585], ["O", "4b", 0, 0.5, 0.1812], ["O", "4b", 0, 0.5, 0.3094], ["O", "4b", 0, 0.5, 0.4404]], "relaxed_in": "r²SCAN", "starting_structure": "a calculated one from the Materials Project"}, "ground_state": {"method": "r²SCAN", "program": "our DFT code", "energy_above_hull_meV_per_atom": 25, "magnetic_order": "none"}, "run_times": {"this_property": ["Our DFT code, r²SCAN single point with density of states, 2 runs (19 atoms, 7×7×7 k-mesh, 14×14×14 k-mesh for the density of states): 2.5 to 2.8 min each on 16 vCPUs (Intel Xeon).", "Of these, the runs added for the analysis of the shells (methods run: r²SCAN) used 45 vCPU-minutes.", "Of these, the runs added for the analysis of the band edges (methods run: r²SCAN) used 40 vCPU-minutes.", "A calculation may also rest on runs that weren't added for it."]}}